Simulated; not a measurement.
{"formula": "BaCa2Zn", "space_group": "I4/mmm", "property": "electric field gradients and quadrupole couplings", "method": {"name": "r²SCAN", "program": "dft", "known_error": "In our tests on 74 crystals, 83 quadrupole couplings of various elements lay typically 10% from the measured ones, and within 25% four times in five, though small ones can be far off."}, "notes": ["The gradients are for atoms at rest. Vzz is the tensor's principal value of largest size. A coupling is the size of eQVzz/h, for the isotope's tabulated quadrupole moment Q (Stone, IAEA, INDC(NDS)-0833, 2021). A site's number counts its element's sites in the structure's order."], "caution": "Some of these results are doubtful; see the notes after them.", "structure": {"cell": {"a": 5.538, "c": 19.958}, "sites": [["Ba", "4e", 0, 0, 0.1525], ["Ca", "4c", 0, 0.5, 0], ["Ca", "4e", 0, 0, 0.3389], ["Zn", "4d", 0, 0.5, 0.25]], "relaxed_in": "r²SCAN", "starting_structure": "a calculated one from the Alexandria database"}, "values": {"sites": {"Ba": {"Vzz_1e21_V_per_m2": 0.68, "asymmetry": 0.0, "isotope": "137Ba", "quadrupole_coupling_size_MHz": 3.88, "highest_NQR_line_MHz": 1.94}, "Ca1": {"Vzz_1e21_V_per_m2": -0.19, "asymmetry": 0.16, "isotope": "43Ca", "quadrupole_coupling_size_MHz": 0.184, "highest_NQR_line_MHz": 0.039}, "Ca2": {"Vzz_1e21_V_per_m2": -0.23, "asymmetry": 0.0, "isotope": "43Ca", "quadrupole_coupling_size_MHz": 0.23, "highest_NQR_line_MHz": 0.049}, "Zn": {"Vzz_1e21_V_per_m2": 0.53, "asymmetry": 0.0, "Vzz_axis": "along c", "isotope": "67Zn", "quadrupole_coupling_size_MHz": 1.57, "highest_NQR_line_MHz": 0.472}}}, "ground_state": {"method": "r²SCAN", "program": "dft", "energy_above_hull_meV_per_atom": 40, "magnetic_order": "none"}, "notes_on_the_results": {"notes": ["At Ba, Ca1 and Ca2, a coarser mesh of k-points may change the gradient by up to a quarter, or by 0.04 × 10²¹ V/m² where it is small."]}, "run_times": {"this_property": ["r²SCAN single point with electric field gradients, 2 runs (8 atoms): 15 s (800 k-points) and 28 s (1,728 k-points) on 16 vCPUs (Intel Xeon)."]}}